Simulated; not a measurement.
{"formula": "Zn2TaN3", "space_group": "Cmc2_1", "property": "electronic permittivity and Born charges", "method": {"name": "HSE06 perturbation theory, with the ions held, on the structure from r²SCAN", "program": "dft", "known_error": "In our tests of HSE06 on 19 crystals without moments, the electronic permittivity was typically 2% from the measured one, and at worst 35% too low."}, "notes": ["The indices and the reflectance, at normal incidence, hold well below the gap and above the vibrations, and the polarisability is by Clausius and Mossotti's relation. A single permittivity is a mean over directions, and the single index and the reflectance follow from the mean electronic permittivity. The principal indices are listed lowest first, and the birefringence is their spread.", "Tensors have x along a and y in the plane of a and b, and a Born tensor is that of the atom at its site's listed position, with a row for each direction of the field. An element's sites are numbered in the structure's order.", "The structure's stability wasn't tested in HSE06.", "The values leave out spin–orbit coupling.", "The remaining notes are on the crystal's structure and ground state.", "The gap in r²SCAN is typically 20 to 30% too narrow, by our tests."], "values": {"electronic_permittivity": 5.88, "refractive_index": 2.42, "principal_refractive_indices": [2.397, 2.422, 2.454], "birefringence": 0.057, "reflectance_below_the_gap": 0.173, "electronic_polarisability_Å3_per_formula_unit": 11.2, "electronic_permittivity_tensor": [[6.02, 0, 0], [0, 5.74, 0], [0, 0, 5.87]], "born_charges_e": [{"site": "Zn", "mean": 2.15, "tensor": [[2.17, 0.36, -0.21], [-0.11, 2.12, 0.16], [0.08, -0.05, 2.17]]}, {"site": "Ta", "mean": 4.15, "tensor": [[4.3, 0, 0], [0, 3.91, 0.57], [0, -0.12, 4.22]]}, {"site": "N1", "mean": -2.97, "tensor": [[-1.51, 0, 0], [0, -3.27, -0.8], [0, -0.73, -4.13]]}, {"site": "N2", "mean": -2.74, "tensor": [[-3.56, 0.81, 0.54], [0.95, -2.45, -0.27], [0.44, -0.17, -2.21]]}]}, "structure": {"cell": {"a": 9.797, "b": 5.733, "c": 5.377}, "sites": [["Zn", "8b", 0.172, 0.1617, 0], ["Ta", "4a", 0, 0.3299, 0.4903], ["N", "4a", 0, 0.3462, 0.8588], ["N", "8b", 0.1596, 0.1699, 0.3776]], "relaxed_in": "r²SCAN", "starting_structure": "a calculated one from the Materials Project"}, "ground_state": {"method": "r²SCAN", "program": "dft", "energy_above_hull_meV_per_atom": 0, "magnetic_order": "none"}, "run_times": {"this_property": ["HSE06 single point (12 atoms, 36 k-points): 31 s on 16 vCPUs (AMD EPYC).", "HSE06 DFPT permittivity and Born charges with their ground state (12 atoms, 36 k-points, 4×4×4 k-mesh for the field's response in a reduced basis, 3×3×3 k-mesh for the exact exchange in that response): 21 min on 16 vCPUs (AMD EPYC).", "Together these used 5.8 vCPU-hours."]}}